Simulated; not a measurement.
{"pair": "Zn–Tl", "atomic_numbers": [30, 81], "series": ["Short-range repulsion between Zn and another atom", "Short-range repulsion between Tl and another atom"], "about": "The energy of two neutral atoms as they're pushed together, over that of the separate atoms in the same method. It sets how an ion scatters and slows in plasma etching, sputtering and implantation. Each value is that of the lowest electronic state found with the nuclei at rest. A real collision can be too fast to stay in that state, and can eject electrons, and in a solid the neighbours change the last few eV.", "method": "All-electron calculations in PySCF, spin-unrestricted, with scalar relativity (spin-free X2C), Gaussian nuclei, density fitting and no spin–orbit coupling. The basis is Dyall's uncontracted all-electron triple-zeta one, to which we added even-tempered diffuse functions, and d and f functions in its gaps. It has no counterpoise correction. Of the functionals, r²SCAN is the main one, and only ωB97M-V has a term for dispersion.", "search": "At each distance r²SCAN searched the spins and the numbers of filled σ, π, δ and φ orbitals, in the like double-zeta basis, with real orbitals and the symmetry C2v. It moved one electron at a time, tried the neighbouring distances' configurations and orbitals, and tried opposite spins on the two atoms. The other methods ranked up to twelve of its configurations within 2 eV of its lowest, in that basis. Its own lowest few and each of theirs were then run in the triple-zeta basis, where each method gives its lowest. They all start from r²SCAN's orbitals, so they can miss a state that it puts higher or lacks, as where Hartree–Fock would part the two spins further, or slide into another of the same symmetry. No solution's stability was tested, so one may be a saddle point, and too high. For each free atom, up to eight within 2 eV were run in every method. A d-block atom was also run from every high-spin filling of its s and d orbitals, and of their hybrids. Under about 100 eV, Hartree–Fock then made a like search of its own for the pair, and gives the lower of its two results. MP2 and CCSD(T) weren't run on that search's states.", "correlated_methods": "CCSD(T) is unrestricted MP2 in the triple-zeta basis, plus the difference between CCSD(T) and MP2 in the double-zeta one, without its highest empty orbitals. For the pair it's the lowest over the configurations that are lowest in r²SCAN, ωB97M-V or MP2. A run with an amplitude over 0.6 has broken down, and isn't counted, for the pair or for an atom. CCSD(T) also needs the same Hartree–Fock determinant in both bases. So under 100 eV it isn't given where a jump in the difference between their MP2 correlation energies suggests otherwise, as at about 0.2% of points. MP2 and CCSD(T) correlate the outer 25 of the 111 electrons, and are given only at distances where a gap still lies between those and the rest. In MP2 tests of four heavy pairs that freeze shallow shells, that raised the repulsion by up to 4% at 20 to 110 eV, and by up to 16% at a few eV.", "formulas": "ZBL, Kr–C and Molière aren't calculations of this pair. They're the general screened Coulomb formulas that simulators of sputtering and implantation use, with the last two on Firsov's screening length, as in SDTrimSP's manual (Mutzke et al., report IPP 2019-02).", "numerical_checks": "A sample of 89 pairs was searched again, about twice as widely. Atoms with open d shells are the hardest to search, and there is one such atom in 39 of those pairs, and two in 14. Of the sample's 1845 distances, the second search was over 0.05 eV lower at 5 (at worst by 0.08 eV, for Mg–La at 2.2 Å, or 4% of its energy of 2.11 eV), and the first at 4 (at worst by 0.12 eV, for Br–Zr at 2 Å, or 7.1% of its energy of -1.67 eV). At 24 test geometries of 12 pairs, a much finer grid, exact integrals on the same density, and dropping fewer nearly dependent functions each moved r²SCAN's repulsion by at most 0.004 eV, and at most 0.7%.", "lab_check": "This sort of pair hasn't been checked against measurements, which we have only for pairs of noble gases. Pairs of noble gases missed our check against 26 curves of 14 pairs, which were fitted to the scattering of fast beams between 1954 and 1974, and mostly come from one review (Leonas, Sov. Phys. Usp. 15, 266 (1973)). At the middles of those curves, from 0.4 to 78 eV, r²SCAN's closest approach is off by a mean 5.4% (the mark was 5%, the signed mean is +3.7% and the worst 13%), CCSD(T)'s by 5.4% and the ZBL formula's by 9.7%. In its changes between pairs, of a mean 0.61 Å, r²SCAN is off by 21% (the mark was a third), with the right sign in 219 of the 222 over 0.1 Å.", "doubts": ["All the methods lack spin–orbit coupling, which is strong in Tl. In rough tests of six pairs with W, Pt, Pb or Bi (smeared r²SCAN without spin, in the double-zeta basis), it raised the repulsion by 8 to 48% at 2 to 5 eV, and moved it by up to 5% near 35 eV, and by at most 0.6% over 200 eV. So the last few eV are probably too low, and the free atom's spin needn't be the real one's."], "free_atoms_in_r²SCAN": {"Zn": {"spin": 0, "highest_filled_level_eV": -6.22}, "Tl": {"spin": 1, "highest_filled_level_eV": -2.89}}, "energies_eV": [{"distance_Å": 0.35, "r²SCAN": 8464.4, "LDA": 8445.6, "PBE0": 8459.0, "ωB97M-V": 8463.5, "Hartree–Fock": 8466.5, "ZBL": 9265.3, "Kr–C": 8373.4, "Molière": 9510.2}, {"distance_Å": 0.4, "r²SCAN": 5806.6, "LDA": 5791.4, "PBE0": 5802.5, "ωB97M-V": 5806.2, "Hartree–Fock": 5808.2, "ZBL": 6386.6, "Kr–C": 5720.7, "Molière": 6796.1}, {"distance_Å": 0.45, "r²SCAN": 4108.5, "LDA": 4095.7, "PBE0": 4105.4, "ωB97M-V": 4108.6, "Hartree–Fock": 4111.0, "ZBL": 4526.8, "Kr–C": 4013.9, "Molière": 4959.7}, {"distance_Å": 0.5, "r²SCAN": 2950.3, "LDA": 2939.5, "PBE0": 2948.0, "ωB97M-V": 2950.8, "Hartree–Fock": 2953.6, "ZBL": 3281.8, "Kr–C": 2879.2, "Molière": 3676.0}, {"distance_Å": 0.6, "r²SCAN": 1553.9, "LDA": 1546.9, "PBE0": 1552.7, "ωB97M-V": 1554.7, "Hartree–Fock": 1555.0, "ZBL": 1817.9, "Kr–C": 1561.3, "Molière": 2086.7}, {"distance_Å": 0.7, "r²SCAN": 869.8, "LDA": 865.0, "PBE0": 869.3, "ωB97M-V": 870.7, "Hartree–Fock": 870.9, "ZBL": 1061.5, "Kr–C": 892.8, "Molière": 1221.3}, {"distance_Å": 0.8, "r²SCAN": 518.0, "LDA": 514.2, "PBE0": 517.9, "ωB97M-V": 518.8, "Hartree–Fock": 519.8, "MP2": 519.6, "CCSD(T)": 519.7, "ZBL": 644.6, "Kr–C": 530.5, "Molière": 730.3}, {"distance_Å": 0.9, "r²SCAN": 321.7, "LDA": 318.6, "PBE0": 321.9, "ωB97M-V": 322.6, "Hartree–Fock": 324.3, "MP2": 323.0, "CCSD(T)": 323.4, "ZBL": 403.8, "Kr–C": 324.1, "Molière": 443.7}, {"distance_Å": 1.0, "r²SCAN": 204.6, "LDA": 201.8, "PBE0": 205.1, "ωB97M-V": 205.7, "Hartree–Fock": 208.1, "MP2": 205.5, "CCSD(T)": 206.2, "ZBL": 259.6, "Kr–C": 202.0, "Molière": 273.0}, {"distance_Å": 1.1, "r²SCAN": 129.6, "LDA": 127.6, "PBE0": 130.2, "ωB97M-V": 130.8, "Hartree–Fock": 132.5, "MP2": 129.7, "CCSD(T)": 130.7, "ZBL": 170.7, "Kr–C": 127.9, "Molière": 169.6}, {"distance_Å": 1.2, "r²SCAN": 82.45, "LDA": 80.99, "PBE0": 83.01, "ωB97M-V": 83.6, "Hartree–Fock": 84.5, "MP2": 82.35, "CCSD(T)": 83.16, "ZBL": 114.6, "Kr–C": 81.93, "Molière": 106.3}, {"distance_Å": 1.3, "r²SCAN": 52.95, "LDA": 51.88, "PBE0": 53.51, "ωB97M-V": 54.02, "Hartree–Fock": 54.54, "MP2": 52.78, "CCSD(T)": 53.5, "ZBL": 78.34, "Kr–C": 52.96, "Molière": 67.08}, {"distance_Å": 1.4, "r²SCAN": 34.36, "LDA": 33.3, "PBE0": 34.91, "ωB97M-V": 35.33, "Hartree–Fock": 35.68, "MP2": 34.2, "CCSD(T)": 34.85, "ZBL": 54.46, "Kr–C": 34.49, "Molière": 42.58}, {"distance_Å": 1.5, "r²SCAN": 22.36, "LDA": 21.31, "PBE0": 22.83, "ωB97M-V": 23.12, "Hartree–Fock": 23.68, "MP2": 22.28, "CCSD(T)": 22.76, "ZBL": 38.45, "Kr–C": 22.59, "Molière": 27.17}, {"distance_Å": 1.6, "r²SCAN": 14.47, "LDA": 13.57, "PBE0": 14.93, "ωB97M-V": 15.19, "Hartree–Fock": 15.96, "MP2": 14.47, "CCSD(T)": 14.88, "ZBL": 27.52, "Kr–C": 14.87, "Molière": 17.41}, {"distance_Å": 1.8, "r²SCAN": 5.937, "LDA": 5.237, "PBE0": 6.333, "ωB97M-V": 6.557, "Hartree–Fock": 7.622, "MP2": 6.137, "CCSD(T)": 6.353, "ZBL": 14.61, "Kr–C": 6.526, "Molière": 7.233}, {"distance_Å": 2.0, "r²SCAN": 2.223, "LDA": 1.671, "PBE0": 2.545, "ωB97M-V": 2.742, "Hartree–Fock": 3.641, "MP2": 2.546, "CCSD(T)": 2.627, "ZBL": 8.065, "Kr–C": 2.901, "Molière": 3.042}, {"distance_Å": 2.2, "r²SCAN": 0.602, "LDA": 0.159, "PBE0": 0.852, "ωB97M-V": 1.028, "Hartree–Fock": 1.765, "MP2": 0.944, "CCSD(T)": 0.967, "ZBL": 4.587, "Kr–C": 1.303, "Molière": 1.292}, {"distance_Å": 2.4, "r²SCAN": -0.08, "LDA": -0.442, "PBE0": 0.106, "ωB97M-V": 0.263, "Hartree–Fock": 0.861, "MP2": 0.212, "CCSD(T)": 0.233, "ZBL": 2.668, "Kr–C": 0.59, "Molière": 0.554}, {"distance_Å": 2.6, "r²SCAN": -0.332, "LDA": -0.632, "PBE0": -0.197, "ωB97M-V": -0.061, "Hartree–Fock": 0.421, "MP2": -0.117, "CCSD(T)": -0.072, "ZBL": 1.579, "Kr–C": 0.269, "Molière": 0.239}], "closest_approach": {"about": "The turning point of a head-on collision with that energy in the centre-of-mass frame, by interpolating each method's energies.", "values": [{"energy_eV": 1, "distance_Å": {"r²SCAN": 2.133, "LDA": 2.068, "PBE0": 2.174, "ωB97M-V": 2.205, "Hartree–Fock": 2.358, "MP2": 2.19, "CCSD(T)": 2.194, "ZBL": 2.778, "Kr–C": 2.267, "Molière": 2.26}, "formulas'_errors_in_%_of_r²SCAN's_distance": {"ZBL": 30.3, "Kr–C": 6.3, "Molière": 6.0}, "of_the_methods_but_Hartree–Fock": {"spread_in_%_of_r²SCAN's_distance": 6.4, "against_ZBL": "all stop the atoms closer together"}}, {"energy_eV": 3, "distance_Å": {"r²SCAN": 1.942, "LDA": 1.904, "PBE0": 1.966, "ωB97M-V": 1.98, "Hartree–Fock": 2.053, "MP2": 1.964, "CCSD(T)": 1.971, "ZBL": 2.356, "Kr–C": 1.992, "Molière": 2.003}, "formulas'_errors_in_%_of_r²SCAN's_distance": {"ZBL": 21.3, "Kr–C": 2.5, "Molière": 3.1}, "of_the_methods_but_Hartree–Fock": {"spread_in_%_of_r²SCAN's_distance": 3.9, "against_ZBL": "all stop the atoms closer together"}}, {"energy_eV": 10, "distance_Å": {"r²SCAN": 1.684, "LDA": 1.666, "PBE0": 1.694, "ωB97M-V": 1.7, "Hartree–Fock": 1.726, "MP2": 1.686, "CCSD(T)": 1.694, "ZBL": 1.926, "Kr–C": 1.696, "Molière": 1.726}, "formulas'_errors_in_%_of_r²SCAN's_distance": {"ZBL": 14.4, "Kr–C": 0.7, "Molière": 2.5}, "of_the_methods_but_Hartree–Fock": {"spread_in_%_of_r²SCAN's_distance": 2.0, "against_ZBL": "all stop the atoms closer together"}}, {"energy_eV": 30, "distance_Å": {"r²SCAN": 1.432, "LDA": 1.423, "PBE0": 1.436, "ωB97M-V": 1.439, "Hartree–Fock": 1.442, "MP2": 1.43, "CCSD(T)": 1.435, "ZBL": 1.574, "Kr–C": 1.433, "Molière": 1.478}, "formulas'_errors_in_%_of_r²SCAN's_distance": {"ZBL": 9.9, "Kr–C": 0.1, "Molière": 3.2}, "of_the_methods_but_Hartree–Fock": {"spread_in_%_of_r²SCAN's_distance": 1.1, "against_ZBL": "all stop the atoms closer together"}}, {"energy_eV": 100, "distance_Å": {"r²SCAN": 1.157, "LDA": 1.153, "PBE0": 1.158, "ωB97M-V": 1.16, "Hartree–Fock": 1.162, "MP2": 1.157, "CCSD(T)": 1.159, "ZBL": 1.235, "Kr–C": 1.155, "Molière": 1.213}, "formulas'_errors_in_%_of_r²SCAN's_distance": {"ZBL": 6.8, "Kr–C": -0.2, "Molière": 4.8}, "of_the_methods_but_Hartree–Fock": {"spread_in_%_of_r²SCAN's_distance": 0.5, "against_ZBL": "all stop the atoms closer together"}}, {"energy_eV": 300, "distance_Å": {"r²SCAN": 0.915, "LDA": 0.913, "PBE0": 0.915, "ωB97M-V": 0.916, "Hartree–Fock": 0.917, "MP2": 0.916, "CCSD(T)": 0.916, "ZBL": 0.967, "Kr–C": 0.916, "Molière": 0.98}, "formulas'_errors_in_%_of_r²SCAN's_distance": {"ZBL": 5.6, "Kr–C": 0.1, "Molière": 7.1}, "of_the_methods_but_Hartree–Fock": {"spread_in_%_of_r²SCAN's_distance": 0.4, "against_ZBL": "all stop the atoms closer together"}}, {"energy_eV": 1000, "distance_Å": {"r²SCAN": 0.675, "LDA": 0.674, "PBE0": 0.675, "ωB97M-V": 0.675, "Hartree–Fock": 0.675, "ZBL": 0.712, "Kr–C": 0.679, "Molière": 0.738}, "formulas'_errors_in_%_of_r²SCAN's_distance": {"ZBL": 5.4, "Kr–C": 0.6, "Molière": 9.4}, "of_the_methods_but_Hartree–Fock": {"spread_in_%_of_r²SCAN's_distance": 0.2, "against_ZBL": "all stop the atoms closer together"}}, {"energy_eV": 3000, "distance_Å": {"r²SCAN": 0.4975, "LDA": 0.4969, "PBE0": 0.4974, "ωB97M-V": 0.4975, "Hartree–Fock": 0.4976, "ZBL": 0.515, "Kr–C": 0.4936, "Molière": 0.535}, "formulas'_errors_in_%_of_r²SCAN's_distance": {"ZBL": 3.4, "Kr–C": -0.8, "Molière": 7.6}, "of_the_methods_but_Hartree–Fock": {"spread_in_%_of_r²SCAN's_distance": 0.1, "against_ZBL": "all stop the atoms closer together"}}]}, "momentum_transfer_cross_section": {"about": "The classical scattering integral of 1 − cos θ over the impact area, at that energy in the centre-of-mass frame, by our own quadrature. A calculated curve counts only where it's positive, so the pair's attraction is left out. The nuclear stopping is the energy that the moving atom loses to one at rest, integrated over the impact area, and so is that area times half its loss in a head-on collision. It's for the elements' mean masses, and leaves out electronic stopping.", "values": [{"energy_eV": 100, "area_Å²": {"r²SCAN": 4.8, "LDA": 4.77, "PBE0": 4.81, "ωB97M-V": 4.82, "Hartree–Fock": 4.82, "MP2": 4.78, "CCSD(T)": 4.8, "ZBL": 5.53, "Kr–C": 4.77, "Molière": 5.2}, "formulas'_errors_in_%_of_r²SCAN's_area": {"ZBL": 15.4, "Kr–C": -0.5, "Molière": 8.4}, "nuclear_stopping": {"Zn on Tl": {"energy_in_the_laboratory_eV": 132, "eV_Å²": {"r²SCAN": 232.0, "ZBL": 268.0}}, "Tl on Zn": {"energy_in_the_laboratory_eV": 413, "eV_Å²": {"r²SCAN": 727.0, "ZBL": 838.0}}}}, {"energy_eV": 300, "area_Å²": {"r²SCAN": 3.1, "LDA": 3.09, "PBE0": 3.11, "ωB97M-V": 3.11, "Hartree–Fock": 3.12, "MP2": 3.11, "CCSD(T)": 3.11, "ZBL": 3.46, "Kr–C": 3.09, "Molière": 3.48}, "formulas'_errors_in_%_of_r²SCAN's_area": {"ZBL": 11.4, "Kr–C": -0.6, "Molière": 12.3}, "nuclear_stopping": {"Zn on Tl": {"energy_in_the_laboratory_eV": 396, "eV_Å²": {"r²SCAN": 451.0, "ZBL": 503.0}}, "Tl on Zn": {"energy_in_the_laboratory_eV": 1238, "eV_Å²": {"r²SCAN": 1410.0, "ZBL": 1570.0}}}}, {"energy_eV": 1000, "area_Å²": {"r²SCAN": 1.74, "LDA": 1.73, "PBE0": 1.74, "ωB97M-V": 1.74, "Hartree–Fock": 1.74, "ZBL": 1.93, "Kr–C": 1.76, "Molière": 2.06}, "formulas'_errors_in_%_of_r²SCAN's_area": {"ZBL": 11.2, "Kr–C": 1.1, "Molière": 18.5}, "nuclear_stopping": {"Zn on Tl": {"energy_in_the_laboratory_eV": 1320, "eV_Å²": {"r²SCAN": 843.0, "ZBL": 937.0}}, "Tl on Zn": {"energy_in_the_laboratory_eV": 4126, "eV_Å²": {"r²SCAN": 2630.0, "ZBL": 2930.0}}}}, {"energy_eV": 3000, "area_Å²": {"r²SCAN": 0.966, "LDA": 0.963, "PBE0": 0.965, "ωB97M-V": 0.966, "Hartree–Fock": 0.966, "ZBL": 1.05, "Kr–C": 0.964, "Molière": 1.14}, "formulas'_errors_in_%_of_r²SCAN's_area": {"ZBL": 8.9, "Kr–C": -0.1, "Molière": 18.4}, "nuclear_stopping": {"Zn on Tl": {"energy_in_the_laboratory_eV": 3960, "eV_Å²": {"r²SCAN": 1400.0, "ZBL": 1530.0}}, "Tl on Zn": {"energy_in_the_laboratory_eV": 12378, "eV_Å²": {"r²SCAN": 4390.0, "ZBL": 4780.0}}}}]}, "electronic_states": {"about": "In r²SCAN. The screening is the energy as a share of the bare nuclei's repulsion. The spin is the excess of electrons with one spin over those with the other, or 2S. Where S² is well over S(S + 1), the determinant mixes several spin states, and its spin needn't be the true ground state's. Other methods' spins are given where their lowest configuration's differs. A dipole is positive if the second atom's end is. The next configuration's energy is over the lowest's, and is given only where one that was run lies within 1 eV. It has to differ in its numbers of σ, π, δ or φ electrons, or of doubly filled orbitals.", "values": [{"distance_Å": 0.35, "screening": 0.0847, "electrons": "40 σ, 46 π, 20 δ, 5 φ", "spin": 3, "S²": 3.77, "highest_filled_level_eV": -3.61, "dipole_D": -0.05, "next_configuration_eV": 0.49, "starts_tried": 21}, {"distance_Å": 0.4, "screening": 0.0664, "electrons": "40 σ, 47 π, 20 δ, 4 φ", "spin": 1, "S²": 1.18, "highest_filled_level_eV": -4.09, "dipole_D": -2.61, "starts_tried": 15}, {"distance_Å": 0.45, "screening": 0.0528, "electrons": "40 σ, 47 π, 20 δ, 4 φ", "spin": 1, "S²": 0.77, "highest_filled_level_eV": -4.05, "dipole_D": -4.3, "starts_tried": 16}, {"distance_Å": 0.5, "screening": 0.0422, "electrons": "40 σ, 47 π, 20 δ, 4 φ", "spin": 1, "S²": 0.76, "highest_filled_level_eV": -3.89, "dipole_D": -4.74, "starts_tried": 12}, {"distance_Å": 0.6, "screening": 0.0266, "electrons": "40 σ, 47 π, 20 δ, 4 φ", "spin": 1, "S²": 0.76, "highest_filled_level_eV": -4.13, "dipole_D": -3.36, "starts_tried": 5}, {"distance_Å": 0.7, "screening": 0.0174, "electrons": "40 σ, 47 π, 20 δ, 4 φ", "spin": 1, "S²": 0.76, "highest_filled_level_eV": -4.72, "dipole_D": -2.31, "starts_tried": 6}, {"distance_Å": 0.8, "screening": 0.0118, "electrons": "40 σ, 47 π, 20 δ, 4 φ", "spin": 1, "S²": 0.76, "highest_filled_level_eV": -5.4, "dipole_D": -1.08, "starts_tried": 6}, {"distance_Å": 0.9, "screening": 0.00828, "electrons": "40 σ, 47 π, 20 δ, 4 φ", "spin": 1, "S²": 0.76, "highest_filled_level_eV": -5.62, "dipole_D": -0.04, "starts_tried": 9}, {"distance_Å": 1.0, "screening": 0.00585, "electrons": "40 σ, 47 π, 20 δ, 4 φ", "spin": 1, "S²": 0.76, "highest_filled_level_eV": -5.02, "dipole_D": 0.0, "spin_in_other_methods": {"Hartree–Fock": 3, "MP2": 3}, "next_configuration_eV": 0.12, "starts_tried": 14}, {"distance_Å": 1.1, "screening": 0.00407, "electrons": "41 σ, 46 π, 20 δ, 4 φ", "spin": 3, "S²": 3.76, "highest_filled_level_eV": -5.54, "dipole_D": -0.39, "starts_tried": 11}, {"distance_Å": 1.2, "screening": 0.00283, "electrons": "41 σ, 46 π, 20 δ, 4 φ", "spin": 3, "S²": 3.76, "highest_filled_level_eV": -5.34, "dipole_D": -0.2, "next_configuration_eV": 1.0, "starts_tried": 11}, {"distance_Å": 1.3, "screening": 0.00197, "electrons": "41 σ, 46 π, 20 δ, 4 φ", "spin": 3, "S²": 3.76, "highest_filled_level_eV": -5.09, "dipole_D": -0.03, "next_configuration_eV": 0.55, "starts_tried": 11}, {"distance_Å": 1.4, "screening": 0.00137, "electrons": "41 σ, 46 π, 20 δ, 4 φ", "spin": 3, "S²": 3.76, "highest_filled_level_eV": -4.88, "dipole_D": 0.04, "spin_in_other_methods": {"LDA": 1, "ωB97M-V": 1}, "next_configuration_eV": 0.16, "starts_tried": 12}, {"distance_Å": 1.5, "screening": 0.000958, "electrons": "42 σ, 45 π, 20 δ, 4 φ", "spin": 1, "S²": 0.76, "highest_filled_level_eV": -4.58, "dipole_D": 0.48, "spin_in_other_methods": {"Hartree–Fock": 3}, "next_configuration_eV": 0.18, "starts_tried": 12}, {"distance_Å": 1.6, "screening": 0.000662, "electrons": "42 σ, 45 π, 20 δ, 4 φ", "spin": 1, "S²": 0.76, "highest_filled_level_eV": -4.39, "dipole_D": 0.4, "spin_in_other_methods": {"Hartree–Fock": 3}, "next_configuration_eV": 0.49, "starts_tried": 11}, {"distance_Å": 1.8, "screening": 0.000305, "electrons": "42 σ, 45 π, 20 δ, 4 φ", "spin": 1, "S²": 0.76, "highest_filled_level_eV": -4.1, "dipole_D": 0.27, "starts_tried": 11}, {"distance_Å": 2.0, "screening": 0.000127, "electrons": "42 σ, 45 π, 20 δ, 4 φ", "spin": 1, "S²": 0.76, "highest_filled_level_eV": -3.87, "dipole_D": 0.19, "starts_tried": 11}, {"distance_Å": 2.2, "screening": 3.79e-05, "electrons": "42 σ, 45 π, 20 δ, 4 φ", "spin": 1, "S²": 0.76, "highest_filled_level_eV": -3.67, "dipole_D": 0.16, "starts_tried": 11}, {"distance_Å": 2.4, "screening": -5.49e-06, "electrons": "42 σ, 45 π, 20 δ, 4 φ", "spin": 1, "S²": 0.76, "highest_filled_level_eV": -3.49, "dipole_D": 0.16, "next_configuration_eV": 0.78, "starts_tried": 11}, {"distance_Å": 2.6, "screening": -2.46e-05, "electrons": "42 σ, 45 π, 20 δ, 4 φ", "spin": 1, "S²": 0.76, "highest_filled_level_eV": -3.35, "dipole_D": 0.18, "next_configuration_eV": 0.53, "starts_tried": 10}]}, "convergence_with_the_basis": [{"distance_Å": 0.5, "r²SCAN_eV": {"double_zeta": 2994.9, "triple_zeta": 2950.3, "quadruple_zeta": 2945.9}, "triple_over_quadruple_in_%": 0.1}, {"distance_Å": 0.9, "r²SCAN_eV": {"double_zeta": 327.1, "triple_zeta": 321.7, "quadruple_zeta": 320.5}, "triple_over_quadruple_in_%": 0.4}, {"distance_Å": 1.4, "r²SCAN_eV": {"double_zeta": 34.88, "triple_zeta": 34.36, "quadruple_zeta": 34.29}, "triple_over_quadruple_in_%": 0.2}, {"distance_Å": 2.0, "r²SCAN_eV": {"double_zeta": 2.288, "triple_zeta": 2.223, "quadruple_zeta": 2.203}, "triple_over_quadruple_in_%": 0.9}], "against_VASP": {"about": "How close VASP's PAW files can come. These are other runs than those above: r²SCAN without spin and with Fermi smearing of 0.3 eV, for the pair and its atoms, so that both codes treat spin and occupations alike. The values are free energies. VASP had its PBE-made files, a cubic box of 11 Å and the stated cutoff. Its error is against PySCF with all electrons, and includes those of its frozen cores, its overlapping spheres, its cutoff and its box, and that of PySCF's basis. The box's reached 3.5% in tests with Cs, at 3 eV. VASP's error is given as a percentage only where the all-electron repulsion is over 3 eV. A null is a run that didn't converge or finish, as VASP's may not where its spheres overlap far.", "values": [{"distance_Å": 1.0, "all_electrons_eV": 204.5, "VASP_eV": {"Zn and Tl at 400 eV": -2.479, "Zn and Tl_d at 400 eV": 122.5, "Zn_sv_GW and Tl_sv_GW at 900 eV": 232.2}, "error_in_%": {"Zn and Tl at 400 eV": -101.2, "Zn and Tl_d at 400 eV": -40.1, "Zn_sv_GW and Tl_sv_GW at 900 eV": 13.6}}, {"distance_Å": 1.1, "all_electrons_eV": 130.2, "VASP_eV": {"Zn and Tl at 400 eV": -7.592, "Zn and Tl_d at 400 eV": 81.98, "Zn_sv_GW and Tl_sv_GW at 900 eV": 136.8}, "error_in_%": {"Zn and Tl at 400 eV": -105.8, "Zn and Tl_d at 400 eV": -37.0, "Zn_sv_GW and Tl_sv_GW at 900 eV": 5.0}}, {"distance_Å": 1.2, "all_electrons_eV": 83.06, "VASP_eV": {"Zn and Tl at 400 eV": -7.183, "Zn and Tl_d at 400 eV": 57.58, "Zn_sv_GW and Tl_sv_GW at 900 eV": 83.6}, "error_in_%": {"Zn and Tl at 400 eV": -108.6, "Zn and Tl_d at 400 eV": -30.7, "Zn_sv_GW and Tl_sv_GW at 900 eV": 0.7}}, {"distance_Å": 1.3, "all_electrons_eV": 53.36, "VASP_eV": {"Zn and Tl at 400 eV": -4.244, "Zn and Tl_d at 400 eV": 41.51, "Zn_sv_GW and Tl_sv_GW at 900 eV": 53.05}, "error_in_%": {"Zn and Tl at 400 eV": -108.0, "Zn and Tl_d at 400 eV": -22.2, "Zn_sv_GW and Tl_sv_GW at 900 eV": -0.6}}, {"distance_Å": 1.4, "all_electrons_eV": 34.49, "VASP_eV": {"Zn and Tl at 400 eV": -0.79, "Zn and Tl_d at 400 eV": 29.9, "Zn_sv_GW and Tl_sv_GW at 900 eV": 34.42}, "error_in_%": {"Zn and Tl at 400 eV": -102.3, "Zn and Tl_d at 400 eV": -13.3, "Zn_sv_GW and Tl_sv_GW at 900 eV": -0.2}}, {"distance_Å": 1.5, "all_electrons_eV": 22.36, "VASP_eV": {"Zn and Tl at 400 eV": 2.003, "Zn and Tl_d at 400 eV": 21.11, "Zn_sv_GW and Tl_sv_GW at 900 eV": 22.46}, "error_in_%": {"Zn and Tl at 400 eV": -91.0, "Zn and Tl_d at 400 eV": -5.6, "Zn_sv_GW and Tl_sv_GW at 900 eV": 0.5}}, {"distance_Å": 1.6, "all_electrons_eV": 14.48, "VASP_eV": {"Zn and Tl at 400 eV": 3.634, "Zn and Tl_d at 400 eV": 14.48, "Zn_sv_GW and Tl_sv_GW at 900 eV": 14.61}, "error_in_%": {"Zn and Tl at 400 eV": -74.9, "Zn and Tl_d at 400 eV": 0.0, "Zn_sv_GW and Tl_sv_GW at 900 eV": 0.9}}, {"distance_Å": 1.8, "all_electrons_eV": 5.952, "VASP_eV": {"Zn and Tl at 400 eV": 3.776, "Zn and Tl_d at 400 eV": 6.202, "Zn_sv_GW and Tl_sv_GW at 900 eV": 6.007}, "error_in_%": {"Zn and Tl at 400 eV": -36.5, "Zn and Tl_d at 400 eV": 4.2, "Zn_sv_GW and Tl_sv_GW at 900 eV": 0.9}}, {"distance_Å": 2.0, "all_electrons_eV": 2.239, "VASP_eV": {"Zn and Tl at 400 eV": 2.067, "Zn and Tl_d at 400 eV": 2.321, "Zn_sv_GW and Tl_sv_GW at 900 eV": 2.253}}, {"distance_Å": 2.2, "all_electrons_eV": 0.617, "VASP_eV": {"Zn and Tl at 400 eV": 0.639, "Zn and Tl_d at 400 eV": 0.64, "Zn_sv_GW and Tl_sv_GW at 900 eV": 0.62}}, {"distance_Å": 2.4, "all_electrons_eV": -0.074, "VASP_eV": {"Zn and Tl at 400 eV": -0.065, "Zn and Tl_d at 400 eV": -0.072, "Zn_sv_GW and Tl_sv_GW at 900 eV": -0.075}}]}, "run_times": ["a free atom's levels in PySCF, in r²SCAN and then Hartree–Fock, to choose its frozen core, 2 runs (1 atoms): 3 to 9 s each on 16 vCPUs (AMD EPYC).", "all-electron runs of a free atom in PySCF: a search of its configurations in r²SCAN, and then LDA, PBE0, ωB97M-V, Hartree–Fock, MP2 and CCSD(T), 2 runs (1 atoms): 11 to 54 s each on 16 vCPUs (AMD EPYC).", "all-electron runs of the pair at each distance in PySCF: a search of its configurations in r²SCAN, and then LDA, PBE0, ωB97M-V, Hartree–Fock, MP2 and CCSD(T) (2 atoms): 3,973 s on 32 vCPUs (AMD EPYC).", "a search of the pair's configurations, in all-electron Hartree–Fock in PySCF (2 atoms): 2,282 s on 32 vCPUs (Intel Xeon).", "all-electron r²SCAN single points without spin in PySCF, of the pair and its atoms (2 atoms): 227 s on 16 vCPUs (Intel Xeon)."]}